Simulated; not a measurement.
{"material": "I4₁md NbAs(001) on P-3m1 HfTe₂(0001)", "family": "joints between two conductors", "design": {"substrate": "HfTe2", "film": "NbAs", "fit": 1}, "method": "One abrupt interface between two stoichiometric slabs in vacuum, at 0 K, with the film strained to the substrate. Indices are on the axes of each space group's standard setting. Each crystal was relaxed beforehand in r²SCAN+rVV10 in VASP. The learned potential PET-MAD ranked its faces and endings, and with D3 chose the arrangement, and but for magnetic metals and some other magnets set the film's thinning and inner displacements and each slab's far face, which DFT holds as they are. On earlier builds of our DFT code (PAW, 480 eV, dipole correction), r²SCAN+rVV10 first relaxed up to 6 Å on each side of the interface, and the same atoms of each slab alone, for up to three pairs of endings. The reported pair is the one that then had the highest work of separation less the cost of its two cuts, which is the potential's less what the bare slabs gain in DFT. The (001) of NbAs is cut with its metal outermost. Wherever its bare slab's outer plane isn't yet wholly of As, the method starts that slab again with its outer bilayer slid and turned over, so that each Nb lies over an atom of As in the next bilayer, and each As over one of Nb. The film is then joined to the substrate again. PET-MAD, with D3, tries 48 placings of the two relaxed slabs as rigid bodies, and r²SCAN+rVV10 relaxes the best. That cell ends 0.64 J/m² below the first, so it's reported, and its positions from the learned potential are that placing's. In the reported joined cell, NbAs's outer plane is wholly of As. The other bare slab is the search's own, and may not be its lowest.", "check_against_measurements": {"summary": "The works were compared with published values for 30 pairs. The 6 pairs of solid elements, whose values rest on estimated surface energies, were 0.27 J/m² off (root mean square), but the 24 of a metal on a carbide, nitride or boride, mostly measured as liquid drops and then raised by 28% (the median by which the solid metals' calculated surface energies exceed their liquids' measured surface tensions), were 1.3 J/m² too high on average, and their differences hardly beat predicting none (1.15 against 1.26 J/m²). The work functions of 41 faces, nearly all of elements, were 0.31 eV off, and 0.11 eV too low on average. Works between other compounds, and the distance, are unchecked. About a fifth of the library was added after this comparison: most of its magnets, ordered alloys and semimetals, every crystal of over 24 atoms, and those with Pr, Nd or a noble gas.", "properties": {"work of separation": {"bar": "missed, with an error in a change of 1.18 J/m², against a bar of 0.45 and 1.44 for predicting no change", "least_change_taken_as_resolved": "1.45 J/m²"}, "contact potential": {"bar": "missed, with an error in a change of 0.41 eV, against a bar of 0.30 and 0.82 for predicting no change", "least_change_taken_as_resolved": "0.45 eV"}}}, "warnings": ["Nothing tests how far the two crystals would react in time, or whether this interface could be grown. Other faces, endings or oxygen contents can give very different values."], "caution": "Some of these results are doubtful; see the notes after them.", "substrate": {"formula": "HfTe2", "space_group": "P-3m1", "lattice_lengths_A": [3.964, 3.964, 6.768], "face": "(0001)", "cells_in_the_ending": 1, "outer_planes_before_relaxing": "Te, Hf at 1.7 Å", "on_the_relaxed_bare_face": "each element's outermost atom lies at a depth of 0.0 Å for Te and 1.8 Å for Hf", "bare_work_function_eV": 4.85}, "film": {"formula": "NbAs", "space_group": "I4_1md", "lattice_lengths_A": [3.454, 3.454, 11.718], "face": "(001)", "cells_in_the_ending": 1, "outer_planes_before_relaxing": "Nb, As at 1.0 Å, Nb at 2.9 Å", "on_the_relaxed_bare_face": "each element's outermost atom lies at a depth of 0.0 Å for As and 1.0 Å for Nb", "note": "The lattice lengths are the unstrained crystal's, and the bare levels the strained film's.", "bare_work_function_eV": 4.47}, "fit": "8 cells of NbAs(001) on 7 of HfTe₂(0001), with [100] along [1-100], in 95.3 Å² and 106 atoms; the film is strained by +0.4% and −0.6% in the plane and +0.2% along its normal", "values": {"work_of_separation_J_per_m2": 0.39, "shortest_distance_across_A": 3.57, "contact_potential_eV": -0.39}, "standard_errors": {}, "definitions": {"work_of_separation_J_per_m2": "The energy to part the interface into two relaxed slabs, with the film still strained.", "shortest_distance_across_A": "The shortest distance between an atom of the substrate and one of the film.", "contact_potential_eV": "The film's work function less the substrate's, on the bare faces that join."}, "search": ["the learned potential PET-MAD, with D3's dispersion, relaxed 32 placings, and has a work of separation of 1.89 J/m² for the first joined cell, against its own bare slabs", "HfTe₂ ends, before relaxing and in one cell of its face, in Te, Hf at 1.7 Å", "NbAs ends, before relaxing and in one cell of its face, in Nb, As at 1.0 Å, Nb at 2.9 Å"], "other_endings": [], "bonding": "shortest distance across 3.57 Å (As–Te, the film's atom first); contacts within 1.17 times their covalent radii and 0.7 Å of both atoms' shortest: none", "structure": {"cell_A": [[0.0, 6.866, 0.0], [-13.874, -3.433, 0.0], [0.0, 0.0, 36.0]], "symbols": "Te Hf Te Te Hf Te Te Hf Te Te Hf Te Te Hf Te Te Hf Te Te Hf Te Te Hf Te Te Hf Te Te Hf Te Te Hf Te Te Hf Te Te Hf Te Te Hf Te As Nb As Nb As Nb As Nb As Nb As Nb As Nb As Nb As Nb As Nb As Nb As Nb As Nb As Nb As Nb As Nb As Nb As Nb As Nb As Nb As Nb As Nb As Nb As Nb As Nb As Nb As Nb As Nb As Nb As Nb As Nb As Nb", "substrate_atoms": 42, "positions_from_the_learned_potential_A": [[-9.91, 1.14, 6.51], [-11.9, -0.01, 8.26], [-11.9, 2.29, 10.01], [-9.91, 1.15, 13.32], [-11.89, -0.0, 15.07], [-11.89, 2.29, 16.83], [-5.95, 1.14, 6.51], [-7.93, -0.01, 8.26], [-7.93, 2.29, 10.01], [-5.95, 1.15, 13.32], [-7.93, -0.0, 15.07], [-7.93, 2.29, 16.82], [-7.93, 4.57, 6.51], [-9.91, 3.42, 8.26], [-9.91, -1.14, 10.01], [-7.93, 4.58, 13.32], [-9.91, 3.43, 15.07], [-9.91, -1.14, 16.82], [-1.99, 1.14, 6.51], [-3.97, -0.01, 8.26], [-3.97, 2.29, 10.01], [-1.98, 1.15, 13.32], [-3.96, -0.0, 15.07], [-3.96, 2.29, 16.83], [-3.97, 4.57, 6.51], [-5.95, 3.42, 8.26], [-5.95, -1.14, 10.01], [-3.96, 4.58, 13.32], [-5.95, 3.43, 15.07], [-5.95, -1.14, 16.82], [-11.9, -2.29, 6.51], [-0.0, 6.86, 8.26], [-0.0, 2.29, 10.01], [-11.89, -2.29, 13.32], [-13.87, 3.43, 15.07], [-0.0, 2.29, 16.82], [-0.0, 4.57, 6.51], [-1.99, 3.42, 8.26], [-1.99, 5.72, 10.01], [-13.87, 1.15, 13.32], [-1.98, 3.43, 15.07], [-1.98, 5.73, 16.83], [-1.55, 0.61, 29.49], [-13.69, 2.33, 28.57], [-13.69, -2.82, 26.56], [-1.55, 5.76, 25.58], [-13.69, 2.33, 23.66], [-1.55, 0.61, 22.69], [-8.49, 0.61, 19.91], [-13.69, -1.1, 20.92], [-1.55, 4.04, 29.49], [-13.69, -1.1, 28.57], [-13.69, 0.61, 26.56], [-1.55, 2.33, 25.58], [-13.69, -1.1, 23.66], [-1.55, 4.05, 22.69], [-5.02, 4.05, 19.91], [-13.69, 2.33, 20.92], [-5.02, 0.61, 29.49], [-3.29, 5.76, 28.57], [-3.28, 0.61, 26.56], [-5.02, -1.1, 25.58], [-3.28, 5.76, 23.66], [-5.02, 0.61, 22.69], [-5.02, 0.61, 19.91], [-10.22, 2.33, 20.92], [-5.02, 4.04, 29.49], [-3.29, 2.33, 28.57], [-3.28, 4.04, 26.56], [-5.02, 2.33, 25.58], [-3.28, 2.33, 23.66], [-5.02, 4.05, 22.69], [-8.49, 4.05, 19.91], [-3.28, 5.76, 20.92], [-8.49, 0.61, 29.49], [-6.75, -1.1, 28.57], [-6.75, 0.61, 26.56], [-8.49, -1.1, 25.58], [-6.75, -1.1, 23.66], [-8.49, 0.61, 22.69], [-1.55, 0.61, 19.91], [-6.75, -1.1, 20.92], [-8.49, 4.04, 29.49], [-6.75, 2.33, 28.57], [-6.75, 4.04, 26.56], [-8.49, 2.33, 25.58], [-6.75, 2.33, 23.66], [-8.49, 4.05, 22.69], [-11.96, 0.61, 19.91], [-10.22, -1.1, 20.92], [-11.96, 0.61, 29.49], [-10.22, -1.1, 28.57], [-10.22, 0.61, 26.56], [-11.96, -1.1, 25.58], [-10.22, -1.1, 23.66], [-11.96, 0.61, 22.69], [-11.96, -2.82, 19.91], [-6.75, 2.33, 20.92], [-11.96, -2.82, 29.49], [-10.22, 2.33, 28.57], [-10.22, 4.04, 26.56], [-11.96, 2.33, 25.58], [-10.22, 2.33, 23.66], [-11.96, -2.82, 22.69], [-1.55, 4.05, 19.91], [-3.28, 2.33, 20.92]], "relaxed_positions_A": [[-9.91, 1.14, 6.51], [-11.9, -0.01, 8.26], [-11.9, 2.29, 10.01], [-9.91, 1.15, 13.3], [-11.89, -0.01, 15.04], [-11.89, 2.29, 16.77], [-5.95, 1.14, 6.51], [-7.93, -0.01, 8.26], [-7.93, 2.29, 10.01], [-5.95, 1.15, 13.3], [-7.94, -0.01, 15.04], [-7.91, 2.29, 16.78], [-7.93, 4.57, 6.51], [-9.91, 3.42, 8.26], [-9.91, -1.14, 10.01], [-7.93, 4.58, 13.3], [-9.9, 3.43, 15.04], [-9.92, -1.14, 16.81], [-1.99, 1.14, 6.51], [-3.97, -0.01, 8.26], [-3.97, 2.29, 10.01], [-1.98, 1.15, 13.3], [-3.97, -0.0, 15.04], [-3.95, 2.29, 16.8], [-3.97, 4.57, 6.51], [-5.95, 3.42, 8.26], [-5.95, -1.14, 10.01], [-3.96, 4.58, 13.3], [-5.94, 3.43, 15.04], [-5.96, -1.14, 16.79], [-11.9, -2.29, 6.51], [-0.0, 6.86, 8.26], [-0.0, 2.29, 10.01], [-11.89, -2.28, 13.3], [-13.88, 3.43, 15.04], [0.01, 2.29, 16.81], [-0.0, 4.57, 6.51], [-1.99, 3.42, 8.26], [-1.99, 5.72, 10.01], [-13.87, 1.15, 13.3], [-1.97, 3.42, 15.04], [-1.99, 5.73, 16.77], [-1.56, 0.61, 29.51], [-13.69, 2.33, 28.58], [-13.69, -2.82, 26.58], [-1.55, 5.76, 25.6], [-13.69, 2.33, 23.68], [-1.55, 0.62, 22.71], [-8.49, 0.62, 19.93], [-13.69, -1.1, 20.9], [-1.56, 4.05, 29.51], [-13.69, -1.1, 28.58], [-13.69, 0.61, 26.58], [-1.55, 2.33, 25.6], [-13.69, -1.1, 23.67], [-1.55, 4.04, 22.71], [-5.02, 4.05, 19.93], [-13.7, 2.33, 20.94], [-5.02, 0.61, 29.51], [-3.29, 5.76, 28.58], [-3.29, 0.61, 26.58], [-5.02, -1.1, 25.6], [-3.29, 5.76, 23.67], [-5.02, 0.61, 22.71], [-5.02, 0.61, 19.92], [-10.21, 2.33, 20.94], [-5.02, 4.05, 29.51], [-3.29, 2.33, 28.58], [-3.29, 4.05, 26.58], [-5.02, 2.33, 25.6], [-3.29, 2.33, 23.67], [-5.02, 4.05, 22.71], [-8.49, 4.04, 19.92], [-3.3, 5.77, 20.93], [-8.49, 0.61, 29.51], [-6.76, -1.1, 28.58], [-6.76, 0.61, 26.58], [-8.49, -1.1, 25.6], [-6.75, -1.1, 23.67], [-8.49, 0.61, 22.71], [-1.55, 0.6, 19.92], [-6.77, -1.1, 20.92], [-8.49, 4.05, 29.51], [-6.76, 2.33, 28.58], [-6.76, 4.05, 26.58], [-8.49, 2.33, 25.6], [-6.76, 2.33, 23.67], [-8.49, 4.05, 22.71], [-11.96, 0.63, 19.93], [-10.23, -1.1, 20.91], [-11.96, 0.61, 29.51], [-10.22, -1.1, 28.58], [-10.22, 0.61, 26.58], [-11.96, -1.1, 25.6], [-10.22, -1.1, 23.67], [-11.96, 0.61, 22.71], [-11.96, -2.83, 19.92], [-6.74, 2.33, 20.93], [-11.96, -2.82, 29.51], [-10.22, 2.33, 28.58], [-10.22, 4.05, 26.58], [-11.96, 2.33, 25.6], [-10.22, 2.33, 23.68], [-11.96, -2.82, 22.71], [-1.55, 4.06, 19.93], [-3.27, 2.33, 20.91]], "largest_force_eV_per_A": 0.037}, "notes_on_the_results": {"warnings": ["HfTe₂ has few states at its Fermi level, which its faces, strain or doping can therefore move, and it's calculated without spin–orbit coupling.", "The joined cell has rearranged, moving an atom of Nb in NbAs by 2.1 Å, and another search could end elsewhere.", "Alone, the slab of NbAs has rearranged, moving an atom of Nb by 2.1 Å, much as in the joined cell. Its bare levels are that slab's, and the work is measured against it.", "The new slab is one more start, and not a search of the face's reconstructions, and the second joined cell is one more placing. A lower joined cell would have a higher work, and could have another line-up and dipole. The comparison with measurements had each search's own bare slabs and joined cell, so it doesn't test a work that is found this way."]}, "run_times": ["structure search with the learned potential PET-MAD and D3 (106 atoms): 127 s on 16 vCPUs (AMD EPYC).", "r²SCAN+rVV10 relaxation of a slab in our DFT code, 3 runs (42 to 106 atoms): 43 to 414 s each on 16 vCPUs (Intel Xeon).", "r²SCAN+rVV10 single point of a slab in our DFT code (106 atoms): 212 s on 60 vCPUs (AMD EPYC).", "r²SCAN+rVV10 single point of a slab in our DFT code, 2 runs (42 to 64 atoms): 185 to 398 s each on 16 vCPUs (Intel Xeon).", "r²SCAN+rVV10 single point of a slab in our DFT code, 2 runs (106 atoms): 152 to 157 s each on 32 vCPUs (AMD EPYC).", "r²SCAN+rVV10 single point of a slab in our DFT code (42 atoms): 277 s on 8 vCPUs (Intel Xeon).", "r²SCAN+rVV10 single point of a slab in our DFT code, 2 runs (64 atoms): 84 to 285 s each on 16 vCPUs (AMD EPYC, Intel Xeon).", "r²SCAN+rVV10 relaxation of a slab in our DFT code (64 atoms): 240 s on 8 vCPUs (Intel Xeon).", "search of a film's placings with the learned potential PET-MAD and D3 (106 atoms): 41 s on 16 vCPUs (Intel Xeon).", "r²SCAN+rVV10 relaxation of a slab in our DFT code (106 atoms): 135 s on 16 vCPUs (AMD EPYC)."]}